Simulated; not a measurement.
{"formula": "Cu2(PO4)(OH)", "space_group": "P2_1/c", "property": "altermagnetism and spin splitting", "method": {"name": "r²SCAN+U (U = 3 eV on Cu)", "program": "dft", "known_error": "Its classing of a given order agreed with a second analysis for all 137 antiferromagnets in our tests, so it is as sure as the calculated order and structure."}, "notes": ["These values belong to the calculated collinear order, which may well not be the real one, and another order would have others.", "The remaining notes are on the crystal's structure and ground state.", "In our tests on ten oxides and oxychlorides of divalent Cu, the gap in r²SCAN with a U missed measured ones by 0.4 eV on average, and was from 1.0 too narrow to 0.4 too wide.", "r²SCAN+U can choose the wrong magnetic order, or give one to a crystal that really has none."], "values": {"is_altermagnet": false, "largest_spin_moment_within_a_sphere_μB": 0.75, "best_other_order_less_best_altermagnet_meV_per_magnetic_atom": -1.0}, "structure": {"cell": {"a": 5.887, "b": 8.387, "c": 9.98, "beta": 126.25}, "sites": [["Cu", "4e", 0.1493, 0.126, 0.1376], ["Cu", "4e", 0.2513, 0.0018, 0.5018], ["H", "4e", 0.4331, 0.2101, 0.4225], ["P", "4e", 0.2272, 0.7483, 0.2334], ["O", "4e", 0.0675, 0.6161, 0.6027], ["O", "4e", 0.1334, 0.5879, 0.1341], ["O", "4e", 0.1498, 0.7493, 0.8546], ["O", "4e", 0.3748, 0.1034, 0.376], ["O", "4e", 0.4546, 0.2291, 0.6721]], "relaxed_in": "r²SCAN+U (U = 3 eV on Cu)", "starting_structure": "a measured one from the Crystallography Open Database"}, "ground_state": {"method": "r²SCAN+U", "program": "dft", "energy_above_hull_meV_per_atom": 0, "magnetic_order": "antiferromagnetic"}, "notes_on_the_results": {"notes": ["In the calculated order, spins are opposed in half of the Cu2–Cu2 pairs at 2.94 Å and in all of the Cu1–Cu1 pairs at 3.06 Å. An element's sites are numbered as they come in the structure. The real crystal's pattern can be another.", "It isn't an altermagnet, since a translation takes one spin's atoms to the other's, which makes the two spins' bands the same at every k-point. Of the orders that were searched, the best altermagnet lies 1 meV per Cu higher. That compares the best order of each sort on the structure and k-points of the search's rougher runs, and so leaves out what each gains by relaxing."]}}